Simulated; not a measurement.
{"film": "densified amorphous SiO₂", "guest": "Re", "charge": "+1", "method": "Plane-wave PAW DFT in our DFT code, at Γ, in fixed periodic cells with one added atom of the guest. Many starts were proposed by a learned potential, and r²SCAN found every structure here, with a cutoff of 330 eV, coarse grids and a held total spin. Energies are single points at those structures, with a free spin and the program's search for lower electronic states, in r²SCAN, r²SCAN+rVV10 and PBEsol at 570 eV, and in HSE06 and DD-PBE0 at 510 eV. (The cutoffs are smooth, and the program's warnings quote their upper ends, 10% higher.) Another method may prefer another site, spin or path than r²SCAN's. DD-PBE0 is PBE0 with 1/ε∞ of exact exchange, here 0.43. A full shell with a wide gap was tested for a magnetic state only in r²SCAN. There is no spin–orbit coupling, and no thermal or zero-point term. A cell's highest filled and lowest empty Kohn–Sham levels are given where they lie at the guest, shifted for its images, which can put them outside the gap.", "cells": "The film is modelled by 5 periodic cells, with no surface, which were chosen from 12 for a low energy and a wide gap. Each was built from chosen groups, with no dangling bond, by Wooten, Winer and Weaire's bond switching on our own rough springs, at a chosen 2.7 g/cm³, so its chemistry is assumed, and a deposited film has more defects. The learned potential PET-MAD-S 1.6 then relaxed each, with or without a brief anneal, and kept whichever of 40 or more local disturbances lowered it, and r²SCAN+rVV10 relaxed it to zero stress. This record uses 2 of them.", "check_against_measurements": "This film and charge haven't been checked. In the method's main check, which it missed, singly charged ions' barriers in SiO₂ and As₂Se₃ were about a quarter too low. Six looser comparisons were from 56% too low to 31% too high, and four disputed or doubtful measurements were missed by factors of 2 to 9.", "known_errors": "Cells' barriers scatter by a median 21% of their mean. A missed chain leaves a barrier too high, and a missed site too low. Searched twice as hard from another seed, 11 barriers under 2.8 eV moved by a mean of 7% (37% at worst). Higher ones are usually too high: 11 moved by a mean of 12% (39% at worst), mostly downwards. The RPA, at r²SCAN's structures, differed from 113 full shells' barriers by a mean of 4%, and VASP's r²SCAN from 14 barriers by 1%. In cells four times as large, 9 barriers at charge +1 moved by a mean of 1.4%, and 3 other saddles weren't found again. Real films have rarer and deeper traps, and other defects, than a few small cells do.", "film_alone": {"atoms_in_a_cell": {"Si": 40, "O": 80}, "density_g_per_cm3": 2.57, "r²SCAN_permittivity_at_Γ_as_a_median_of_three_cells": {"static": 4.32, "optical": 2.33}, "gap_at_Γ_eV": {"r²SCAN": 6.37, "r²SCAN+rVV10": 6.26, "PBEsol": 5.62, "HSE06": 7.54, "DD-PBE0": 10.23}}, "definitions": "A cell's barrier is the highest top on the lowest chain of hops found that takes the guest from its lowest site to a site at least 10 Å away, and counts from the lowest site. The search, in r²SCAN, pulled the guest from the low sites in many directions, ran elastic bands between some of them, converged the saddles that mattered, and relaxed to both sides of each. The other methods were run only at the first site and r²SCAN's one or two highest tops, so they can miss their own highest. It's that atom's own barrier, with no field and no other defect. The charge is the whole cell's, and the barrier has no correction for its images. The film's strain energy is that of its atoms as they stand, with the guest taken away, over the untouched film. Its lasting change compares the last site with the first, each emptied and relaxed. Two of the film's atoms count as bonded up to 0.33 Å over their covalent radii's sum, unless both are Si, Ge, B or P and they share two or more N, O or C neighbours. A bond is listed as broken or made only if their distance also changes by over 0.5 Å, and a metal's contacts with metals, Si or Ge aren't listed.", "this_charge's_mean_energy_over_the_stablest_at_mid-gap_eV": {"r²SCAN": 0.0, "HSE06": 0.0}, "mean_barrier_eV": {"r²SCAN": 2.02, "r²SCAN+rVV10": 2.02, "PBEsol": 2.04, "HSE06": 2.0, "DD-PBE0": 1.97}, "methods_spread_percent_of_r²SCAN's": 3, "methods_agree_on_the_cells'_order": true, "rates": {"about": "log₁₀ of the rate a second of such a move, from each method's mean barrier, with an assumed prefactor of 10¹³ a second, no field, and the film and the charge unchanged. An error of 0.2 eV is 1.5 powers of ten at 400 °C.", "100 °C": {"r²SCAN": -14.3, "r²SCAN+rVV10": -14.3, "PBEsol": -14.6, "HSE06": -14.0, "DD-PBE0": -13.6, "r²SCAN's_slowest_and_fastest_cells": [-17.6, -11.0]}, "400 °C": {"r²SCAN": -2.1, "r²SCAN+rVV10": -2.1, "PBEsol": -2.3, "HSE06": -2.0, "DD-PBE0": -1.7, "r²SCAN's_slowest_and_fastest_cells": [-4.0, -0.3]}}, "by_cell": {"cell 1": {"search": "4 paths that a learned potential proposed, 1076 pulls and 36 bands met 197 sites and 80 converged saddles, in 22,278 force calls, of which the last 4,563 gained little or nothing.", "barrier_eV": {"r²SCAN": 2.27, "r²SCAN+rVV10": 2.27, "PBEsol": 2.09, "HSE06": 2.26, "DD-PBE0": 2.25}, "r²SCAN": {"lowest_site": {"film's_bonds_changed": {"broken": {"Si–O": 1}}, "neighbours_Å": "O 1.88, O 2.28, O 2.31, Si 2.46, O 2.69", "guest's_Bader_charge_e": 1.21, "cell's_moment_μB": 4.0, "guest's_Hirshfeld_moment_μB": 3.32, "highest_filled_level": {"over_the_film's_valence_edge_eV": 0.99, "share_on_the_guest": 0.61}, "lowest_empty_level": {"over_the_film's_valence_edge_eV": 3.16, "share_on_the_guest": 0.76}, "film's_strain_energy_eV": 5.79, "atoms_within_3.6_Å_of_the_guest_xyz": "O 0.01 0.56 -1.80; O -2.10 0.86 0.27; O -0.90 -0.26 2.12; Si 2.38 -0.58 0.27; O 1.22 2.25 0.83; Si -2.47 0.06 1.66; O -1.07 -2.86 0.34; Si 1.11 0.35 -2.99; O -0.86 3.10 -0.46; O 2.39 -2.14 0.65; O 2.89 0.36 1.54; Si -2.29 2.48 -0.13; O 1.27 -1.12 3.04; O 1.62 -1.19 -2.90; Si -0.30 -1.26 3.32; Si 0.66 3.50 -0.06"}, "highest_top": {"distance_from_the_lowest_site_Å": 10.2, "film's_bonds_changed_since_then": {"broken": {"Si–O": 1}, "made": {"Si–O": 1}}, "neighbours_Å": "O 1.84, O 2.27, O 2.38, Si 2.38, O 2.72, O 2.76", "guest's_Bader_charge_e": 0.92, "cell's_moment_μB": 4.0, "guest's_Hirshfeld_moment_μB": 3.23, "highest_filled_level": {"over_the_film's_valence_edge_eV": 1.66, "share_on_the_guest": 0.67}, "lowest_empty_level": {"over_the_film's_valence_edge_eV": 3.46, "share_on_the_guest": 0.75}, "film's_strain_energy_eV": 6.32, "atoms_within_3.6_Å_of_the_guest_xyz": "O 1.61 -0.22 -0.87; O -1.70 -1.50 -0.06; O 0.28 -1.20 2.04; Si -0.69 0.64 -2.19; O 0.33 1.38 2.32; O -1.95 0.04 1.95; Si -0.51 0.06 2.75; O -0.83 -0.99 -2.50; Si -1.80 -1.98 -1.68; Si -2.87 -0.93 0.97; Si 2.99 0.59 -0.97; O -2.07 1.53 -2.15; O 0.29 1.10 -3.39"}, "hops": [{"top_eV": 1.59, "neighbours_at_the_top_Å": "O 1.89, O 2.10, Si 2.53, O 2.70", "next_site_eV": 0.72, "neighbours_there_Å": "O 1.85, O 2.10, Si 2.50", "guest_moves_Å": 0.9, "film's_largest_move_Å": 2.1}, {"top_eV": 1.46, "neighbours_at_the_top_Å": "O 2.22, O 2.35, O 2.42, Si 2.47", "next_site_eV": 0.87, "neighbours_there_Å": "O 1.92, O 2.20, Si 2.39", "guest_moves_Å": 2.6, "film's_largest_move_Å": 0.7, "lesser_sites_passed": 4}, {"top_eV": 2.13, "neighbours_at_the_top_Å": "O 2.11, O 2.30, O 2.42, Si 2.48, O 2.69, O 2.71", "next_site_eV": 0.83, "neighbours_there_Å": "O 1.89, O 2.18, Si 2.44, O 2.53", "guest_moves_Å": 5.3, "film's_largest_move_Å": 1.4, "lesser_sites_passed": 6}, {"top_eV": 2.13, "neighbours_at_the_top_Å": "O 1.97, O 2.08, Si 2.31, O 2.32", "next_site_eV": 1.11, "neighbours_there_Å": "O 1.89, O 2.15, Si 2.41, O 2.48, O 2.67", "guest_moves_Å": 2.1, "film's_largest_move_Å": 0.7, "lesser_sites_passed": 2}, {"top_eV": 2.25, "top_is": "the highest point of a pull or a band, as no saddle converged", "neighbours_at_the_top_Å": "O 1.90, O 2.14, Si 2.48, O 2.58", "next_site_eV": 1.68, "neighbours_there_Å": "O 1.85, O 2.15, O 2.27, Si 2.41", "guest_moves_Å": 0.6, "film's_largest_move_Å": 2.1}, {"top_eV": 2.27, "neighbours_at_the_top_Å": "O 1.84, O 2.27, O 2.38, Si 2.38, O 2.72, O 2.76", "next_site_eV": 1.26, "neighbours_there_Å": "O 1.90, O 2.20, O 2.37, Si 2.42, O 2.50", "guest_moves_Å": 2.1, "film's_largest_move_Å": 0.8}], "film's_bonds_changed_at_the_end": {"broken": {"Si–O": 1}, "made": {"Si–O": 1}}, "lasting_change_in_the_film_eV": 0.0}}, "cell 2": {"search": "364 pulls and 22 bands met 120 sites and 19 converged saddles, in 9,206 force calls, of which the last 4,147 gained little or nothing.", "barrier_eV": {"r²SCAN": 1.78, "r²SCAN+rVV10": 1.78, "PBEsol": 2.0, "HSE06": 1.75, "DD-PBE0": 1.7}, "r²SCAN": {"lowest_site": {"film's_bonds_changed": {"broken": {"Si–O": 1}}, "neighbours_Å": "O 1.86, O 2.17, O 2.32, Si 2.44", "guest's_Bader_charge_e": 0.97, "cell's_moment_μB": 4.0, "guest's_Hirshfeld_moment_μB": 3.27, "highest_filled_level": {"over_the_film's_valence_edge_eV": 1.22, "share_on_the_guest": 0.64}, "lowest_empty_level": {"over_the_film's_valence_edge_eV": 3.1, "share_on_the_guest": 0.76}, "film's_strain_energy_eV": 5.83, "atoms_within_3.6_Å_of_the_guest_xyz": "O 1.32 -0.36 -1.25; O -1.95 -0.11 0.95; O -1.78 -0.30 -1.46; Si 0.53 2.25 0.78; Si -3.01 -0.04 -0.38; O -1.05 2.70 1.01; Si -1.66 -0.21 2.62; O -0.40 -1.16 2.90; O 1.75 -2.00 1.73; Si 2.67 0.01 -2.05; O 1.29 2.25 2.20; Si -1.52 -0.30 -3.09; O 1.29 3.28 -0.24; O -0.22 0.53 -3.51"}, "highest_top": {"distance_from_the_lowest_site_Å": 3.8, "film's_bonds_changed_since_then": {"made": {"Si–O": 1}}, "neighbours_Å": "O 2.04, O 2.33, O 2.66", "guest's_Bader_charge_e": 0.84, "cell's_moment_μB": 4.0, "guest's_Hirshfeld_moment_μB": 3.58, "highest_filled_level": {"over_the_film's_valence_edge_eV": 2.16, "share_on_the_guest": 0.65}, "lowest_empty_level": {"over_the_film's_valence_edge_eV": 3.96, "share_on_the_guest": 0.73}, "film's_strain_energy_eV": 1.18, "atoms_within_3.6_Å_of_the_guest_xyz": "O 0.20 -1.57 -1.28; O 0.27 2.31 -0.12; O -0.42 1.58 2.10; Si 1.61 -2.11 -0.49; O 1.07 -2.51 1.00; Si 0.83 2.38 1.45; O -1.69 1.56 -1.80; O 2.13 1.47 1.69; Si -0.49 2.65 -1.58; Si -1.14 -2.04 -2.17; O -1.58 -0.75 -2.99; O -2.29 -2.37 -1.08; O 3.10 -1.46 -0.63; O 0.71 2.35 -2.61"}, "hops": [{"top_eV": 1.38, "top_is": "the highest point of a pull or a band, as no saddle converged", "neighbours_at_the_top_Å": "O 2.07, O 2.10, O 2.39", "next_site_eV": 0.66, "neighbours_there_Å": "O 1.91, O 2.23, O 2.33, Si 2.47, O 2.70", "guest_moves_Å": 0.9, "film's_largest_move_Å": 1.6}, {"top_eV": 1.78, "neighbours_at_the_top_Å": "O 2.04, O 2.33, O 2.66", "next_site_eV": 1.39, "neighbours_there_Å": "O 2.12, O 2.16", "guest_moves_Å": 3.4, "film's_largest_move_Å": 1.0, "lesser_sites_passed": 1}, {"top_eV": 1.78, "neighbours_at_the_top_Å": "O 2.16, O 2.59, O 2.73, O 2.74", "next_site_eV": 0.91, "neighbours_there_Å": "O 2.08, O 2.10", "guest_moves_Å": 2.4, "film's_largest_move_Å": 0.5, "lesser_sites_passed": 1}, {"top_eV": 1.6, "neighbours_at_the_top_Å": "O 2.07, O 2.44, O 2.50", "next_site_eV": 1.37, "neighbours_there_Å": "O 2.11, O 2.21, O 2.71", "guest_moves_Å": 1.5, "film's_largest_move_Å": 0.4}, {"top_eV": 1.6, "neighbours_at_the_top_Å": "O 2.12, O 2.38, O 2.63", "next_site_eV": 0.42, "neighbours_there_Å": "O 1.87, O 2.30, O 2.44, Si 2.44", "guest_moves_Å": 1.9, "film's_largest_move_Å": 1.1, "lesser_sites_passed": 3}, {"top_eV": 1.15, "neighbours_at_the_top_Å": "O 1.84, O 2.36, O 2.40, Si 2.41", "next_site_eV": 0.68, "neighbours_there_Å": "O 1.85, O 2.17, Si 2.43, O 2.47", "guest_moves_Å": 1.6, "film's_largest_move_Å": 0.5}], "film's_bonds_changed_at_the_end": {"broken": {"Si–O": 1}, "made": {"Si–O": 1}}, "lasting_change_in_the_film_eV": 0.0}}}, "run_times": ["further relaxations at one charge, in r²SCAN at the searches' cutoff, in our DFT code (121 atoms): 138 s on one H200.", "a stretch of the search for hops, in r²SCAN at the searches' cutoff, in our DFT code, 2 runs (121 atoms): 740 to 2,115 s each on one H200.", "searches for saddles and their ends with a learned potential, and not DFT, 2 runs (121 atoms): 617 to 732 s each on one shared H100.", "saddles from proposed paths, in r²SCAN at the searches' cutoff, in our DFT code (121 atoms): 140 s on one H200.", "bands that could complete a lower chain, in r²SCAN at the searches' cutoff, in our DFT code, 3 runs (121 atoms): 100 to 155 s each on one H100.", "a stretch of the search for hops, in r²SCAN at the searches' cutoff, in our DFT code, 3 runs (121 atoms): 1,044 to 2,194 s each on one H100.", "single points in r²SCAN, with the search for lower states, in our DFT code, 6 runs (120 to 121 atoms): 226 to 1,012 s each on 8 vCPUs (AMD EPYC 9755).", "single points in r²SCAN, then r²SCAN+rVV10, then PBEsol, with the search for lower states, in our DFT code, 6 runs (121 atoms): 258 to 366 s each on 8 vCPUs (AMD EPYC 9755).", "single points in HSE06, then DD-PBE0, with the search for lower states, in our DFT code, 6 runs (121 atoms): 33 to 51 s each on one H100.", "relaxations of the film with the guest taken out, in r²SCAN at the searches' cutoff, in our DFT code, 2 runs (120 atoms): 265 to 343 s each on 4 vCPUs (AMD EPYC 9755).", "further relaxations at one charge, in r²SCAN at the searches' cutoff, in our DFT code (121 atoms): 160 s on one H100."]}